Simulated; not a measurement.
{"formula": "Li2NbCl6", "space_group": "Pnnm", "property": "effective masses", "method": {"name": "r²SCAN without spin–orbit coupling or phonons, as the bare bands' conductivity masses, averaged over each edge's carriers at 300 K", "program": "The DFT code and BoltzTraP2 26.3.1"}, "notes": ["A carrier's mass is the harmonic mean over directions.", "The distance to the next band is the least at one k-point, among the states within 0.1 eV of the edge.", "The masses are averaged over magnetic domains.", "The moments are held in their order, which a real crystal may have lost at 300 K. Another order, even of nearly the same energy, can halve or double a heavy mass.", "Values are capped at 50 mₑ. A heavier mass is only rough, and the interpolation's noise can make it far too light.", "The remaining notes are on the crystal's structure and ground state.", "r²SCAN can choose the wrong magnetic order, or give one to a crystal that really has none."], "caution": "Some of these results are doubtful; see the notes after them.", "structure": {"cell": {"a": 5.945, "b": 6.332, "c": 10.678}, "sites": [["Li", "4e", 0, 0, 0.1742], ["Nb", "2c", 0, 0.5, 0], ["Cl", "4g", 0.227, 0.1798, 0], ["Cl", "8h", 0.234, 0.6621, 0.159]], "relaxed_in": "r²SCAN", "starting_structure": "a calculated one from the Alexandria database"}, "values": {"electron_mass_mₑ": 8.1, "electron_masses_by_direction_mₑ": {"along c": 5.8, "along b": 8.7, "along a": 13}, "electron_density_of_states_mass_mₑ": 5.2, "effective_density_of_conduction_states_at_300_K_per_cm3": 2.9e+20, "distance_to_the_next_conduction_band_of_its_spin_eV": 0.0, "hole_mass_mₑ": "over 50", "hole_masses_by_direction_mₑ": {"along c": "over 50", "along b": "over 50", "along a": "over 50"}, "hole_density_of_states_mass_mₑ": 20, "effective_density_of_valence_states_at_300_K_per_cm3": 2.3e+21, "distance_to_the_next_valence_band_of_its_spin_eV": 0.0}, "ground_state": {"method": "r²SCAN", "program": "dft", "energy_above_hull_meV_per_atom": 22, "magnetic_order": "antiferromagnetic"}, "notes_on_the_results": {"notes": ["Holes: 62 mₑ along c, 75 along b and 190 along a, with a harmonic mean of 86. Their density-of-states mass, with all bands and valleys, is 20.1 mₑ. At the edge's own wavevector, the next band of its spin lies 0.03 eV lower. Among the states within 0.1 eV of the edge, that vertical distance falls to zero.", "The gap of these bands, 0.54 eV, is well under HSE06's, 1.72, so their edges may be other states than the real ones, or have other shapes.", "The magnetic cell is twice as large as the crystal's primitive cell. That folds the bands, so the next band can be the same one, brought from another wavevector.", "The remaining notes are on the crystal's structure and ground state.", "Without a U, the gap in r²SCAN of a compound with moments on an open d shell can be several times too narrow."], "on_the_method": {"known_error": "We have no test on magnets or on bands as narrow as its electrons' and holes', whose masses depend strongly on the functional, and whose real carriers often hop as small polarons."}}, "run_times": {"this_property": ["r²SCAN single point with band energies, 5 runs (36 atoms, 60 k-points, spin-polarised): from 59 s (bands at 35 k-points) to 8.1 min (bands at 320 k-points) on 16 vCPUs (Intel Xeon), summing to 17 min.", "BoltzTraP2, band interpolation and Boltzmann transport (36 atoms, 14 bands, 187 irreducible k-points): 5 s on 4 vCPUs (AMD EPYC).", "Together these used 4.6 vCPU-hours."]}}